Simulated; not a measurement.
{"formula": "WCo7", "space_group": "P-6m2", "property": "magnetic ground state among collinear orders", "method": {"name": "r²SCAN", "program": "dft", "known_error": "On metals of V to Ni other than oxides and halides in our tests, it told rightly whether a magnet has a net moment or is an antiferromagnet in 82 of 96, made strong magnets' net moments 14% too large on average, and gave moments to 13 of 22 that have no magnetic order. Its competing phases and elements may have used one too. Put on one zero, their energies agreed within 0.13 meV per atom in nine of ten, but about one magnetic run in fifty ended in another state."}, "notes": ["The moments are spins alone, and a site's is that within a sphere whose radius is about 0.4 of its atom's shortest bond.", "A label such as Co1 counts that element's sites, in the structure's order.", "The values with spin–orbit coupling rest on a further run, with no atom moved and the spins started along c. All the others leave it out.", "Moments that are too large can reverse the polarisation's sign, as they do in iron.", "r²SCAN puts the magnetic metals Cr, Fe and Co too low in energy beside many of their compounds, so one that has been made can seem unstable, most of all where that element is among its competing phases.", "In our tests r²SCAN made most magnetic metals' net moments too large, a few by over half. A weak moment can be several times too large, and even a large one may not be real."], "caution": "Some of these results are doubtful; see the notes after them.", "structure": {"cell": {"a": 5.03, "c": 4.048}, "sites": [["W", "1a", 0, 0, 0], ["Co", "1d", "1/3", "2/3", 0.5], ["Co", "3j", 0.4991, 0.5009, 0], ["Co", "3k", 0.8277, 0.1723, 0.5]], "relaxed_in": "r²SCAN", "starting_structure": "an ordered model of a disordered alloy, made by putting other elements into a structure from the Materials Project or the Crystallography Open Database and relaxing it with the learned potential PET-OMat"}, "values": {"magnetic_order": "ferromagnetic", "kind_of_order_is_decided_in_this_method": true, "net_moment_μB_per_formula_unit": 8.78, "magnetisation_T": 1.15, "site_moments_μB": {"W": -0.49, "Co1": 2.03, "Co2": 1.42, "Co3": 1.33}, "spin_polarisation_at_fermi_level_percent": -50, "with_spin_orbit": {"sizes_of_spin_moments_μB": {"W": 0.47, "Co": {"from": 1.36, "to": 2.04}}, "net_spin_moment_μB_per_formula_unit": 8.98}, "without_it_on_the_same_k_points": {"sizes_of_spin_moments_μB": {"W": 0.48, "Co": {"from": 1.36, "to": 2.04}}, "net_spin_moment_μB_per_formula_unit": 8.97}, "list_of_orders": [{"order": "parallel spins", "energy_meV_per_magnetic_atom": 0}, {"order": "spins opposed in none of the Co3–Co3 pairs at 2.43 Å, half of the Co2–Co3 pairs at 2.48 Å and half of the Co1–Co2 pairs at 2.48 Å", "energy_meV_per_magnetic_atom": 77}, {"order": "spins opposed in none of the Co3–Co3 pairs at 2.43 Å, none of the Co2–Co3 pairs at 2.48 Å and 2/3 of the Co1–Co2 pairs at 2.48 Å", "energy_meV_per_magnetic_atom": 88}]}, "ground_state": {"method": "r²SCAN", "program": "dft", "energy_above_hull_meV_per_atom": 161}, "notes_on_the_results": {"notes": ["By their coarse meshes of k-points, the list's energies can be several meV off.", "The polarisation is averaged over about 0.1 eV, and is negative since it favours the minority spin.", "The opposed moments on W are too small to count in the order's name, and over 0.5 μB they would make it ferrimagnetic.", "This is the lowest state found from 12 collinear starts. The list's distances and energies, per Co, are from rougher runs with fewer k-points, on the structure relaxed from parallel spins. With the two compared states relaxed and with the full k-points, the best other state lies 64 meV per Co higher. The list leaves out further states, from +111 up."]}}